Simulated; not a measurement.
{"formula": "CeRu2Si2", "space_group": "I4/mmm", "property": "relaxed structure and ground state", "method": {"name": "r²SCAN", "program": "dft", "in_general": "The crystal is relaxed with density functional theory in a plane-wave PAW code, using r²SCAN, a meta-GGA functional, with spin. DFT starts from a learned potential's guess (PET-MAD or PET-OMat) where that lies near the starting structure, and from the starting structure too where the guess goes far. A few collinear magnetic orders are tried wherever a moment survives, and the relaxation keeps the starting symmetry unless such an order lowers it. All this is at 0 K, for perfectly ordered crystals, without zero-point energy, spin–orbit coupling, a Hubbard U or long-range dispersion forces."}, "notes": ["r²SCAN leaves the 4f electron of trivalent Ce at the Fermi level, which can make an insulator a metal. A partly filled 4f shell has several states in r²SCAN, and a calculation can end in one that is up to 0.1 eV per atom above the lowest."], "structure": {"cell": {"a": 4.201, "c": 9.72}, "sites": [["Ce", "2a", 0, 0, 0], ["Ru", "4d", 0, 0.5, 0.25], ["Si", "4e", 0, 0, 0.3644]], "relaxed_in": "r²SCAN", "starting_structure": "a measured one from the Crystallography Open Database", "before_relaxation": {"space_group": "I4/mmm", "cell": {"a": 4.185, "c": 9.794}, "sites": [["Ce", "2a", 0, 0, 0], ["Ru", "4d", 0, 0.5, 0.25], ["Si", "4e", 0, 0, 0.3684]]}}, "values": {"volume_Å3_per_atom": 17.15, "density_g_per_cm3": 7.72, "formation_energy_eV_per_atom": -0.944, "cohesive_energy_eV_per_atom": 6.12, "band_gap_eV": 0.0, "magnetic_order": "ferromagnetic", "net_spin_moment_μB_per_formula_unit": 0.97, "largest_atomic_spin_moment_μB": 0.83}, "measured": ["Measured at an unlisted temperature: a = 4.185 Å and c = 9.794 Å (Lejay et al., Journal of Crystal Growth 130, 238, 1993; COD 1527725). The relaxed volume is the same. In the measured cell, the relaxed fractional coordinates put every atom within 0.04 Å of its measured place."], "notes_on_the_results": {"notes": ["Relaxed CeRu₂Si₂: space group I4/mmm, 5 atoms in the primitive cell, 17.15 Å³ per atom, 7.72 g/cm³", "Neighbours: Ce has 8 Ru at 3.21 Å and 8 Si at 3.25 Å [2 more Si at 3.54 Å]. Ru has 4 Si at 2.38 Å, 4 Ru at 2.97 Å and 4 Ce at 3.21 Å. Si has 4 Ru at 2.38 Å, 1 Si at 2.64 Å and 4 Ce at 3.25 Å [1 more Ce at 3.54 Å].", "Formation energy: −0.944 eV per atom, from fcc Ce (space group Fm-3m), hcp Ru (space group P6_3/mmc) and Si (space group Fd-3m).", "Magnetism: ferromagnetic, with a net moment of 0.97 μB per formula unit (μ₀M = 0.131 T). The moments within atomic spheres, whose radii are about 0.4 of each atom's shortest bond and so grow with it, are Ce 0.83 μB.", "This is the lowest state found from six collinear starts. On the structure relaxed from parallel spins, rougher runs with fewer k-points give the states these energies in meV per Ce, by the share of Ce–Ce pairs that are opposed: parallel, 0; 1/4 at 4.20 Å and 1/4 at 5.70 Å, +10.7; all at 4.20 Å and half at 5.70 Å, +16.8; half at 4.20 Å and half at 5.70 Å, +17.6. With the full k-points, and relaxed only where that promised a gain, the best other state of short period lies 17.2 meV per Ce higher. An order that turns over less often, as with two layers up and two down, or unevenly, as with one spin in four, lies closer to parallel spins, at +12.6 meV per Ce with the full k-points, but isn't counted as the best other state. The list leaves out further states, from +22 up.", "Band gap (r²SCAN): none, so it is a metal. The density of states at the Fermi level, averaged over about 0.1 eV, is 0.64 per eV per atom. Its spin polarisation is 34%, in favour of the majority spin."]}, "run_times": {"this_calculation": ["r²SCAN single point, 11 runs: from 6 s (5 atoms, 400 k-points, light settings) to 2.1 min (5 atoms, 12×12×12 k-mesh, spin-polarised) on 4 vCPUs (AMD EPYC), summing to 7.2 min.", "r²SCAN single point, 4 runs (spin-polarised): from 24 s (10 atoms, 256 k-points, light settings) to 8.6 min (20 atoms, 432 k-points) on 16 vCPUs (AMD EPYC), summing to 11 min.", "r²SCAN relaxation (5 atoms, 512 k-points, spin-polarised, 7 steps): 1.7 min on 4 vCPUs (AMD EPYC).", "r²SCAN single point with band energies (5 atoms, 12×12×12 k-mesh, bands at 284 k-points, spin-polarised): 37 s on 16 vCPUs (AMD EPYC).", "Together these used 3.8 vCPU-hours."]}}